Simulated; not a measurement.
{"formula": "Pd8SiBi2", "space_group": "C2/m", "property": "plasma frequency and Fermi velocity", "method": {"name": "r²SCAN", "program": "The DFT code and BoltzTraP2 26.3.1", "known_error": "In our tests on 28 metals, its plasma frequencies missed the measured ones by 13% in the median and were mostly too high, most of all in the magnets Fe and FeSn, at 1.7 and 2.6 times the measured."}, "notes": ["BoltzTraP2 interpolated the bands from 783 irreducible k-points. The sums over the Fermi surface are at 300 K, without spin–orbit coupling. The plasma frequency is Drude's, unscreened. All electrons are taken to have one mean free path λ, which isn't calculated. Correlations that make electrons heavier are left out."], "structure": {"cell": {"a": 14.871, "b": 4.517, "c": 5.976, "beta": 112.26}, "sites": [["Pd", "4i", 0.1159, 0, 0.3913], ["Pd", "4i", 0.1371, 0, 0.9013], ["Pd", "4i", 0.3109, 0, 0.7859], ["Pd", "4i", 0.493, 0, 0.2217], ["Si", "2a", 0, 0, 0], ["Bi", "4i", 0.3219, 0, 0.3216]], "relaxed_in": "r²SCAN", "starting_structure": "a calculated one from the Alexandria database"}, "values": {"plasma_frequency_eV": 4.27, "rms_fermi_velocity_1e5_m_per_s": 5.73, "resistivity_times_mean_free_path_1e-16_ohm_m2": 16.1, "lowest_plasma_frequency_eV": 3.28, "highest_plasma_frequency_eV": 5.2, "resistivity_times_mean_free_path_along_best_axis_1e-16_ohm_m2": 11.3, "resistivity_times_mean_free_path_along_worst_axis_1e-16_ohm_m2": 27.1}, "ground_state": {"method": "r²SCAN", "program": "dft", "energy_above_hull_meV_per_atom": 54, "magnetic_order": "none"}, "notes_on_the_results": {"notes": ["The plasma frequency is 5.20 eV along b, 4.12 at 6° from c and 3.28 at 6° from the normal to the bc plane, with a root mean square of 4.27. On their own k-mesh, these sums have 0.36 states per eV and atom at the Fermi level.", "The resistivity times λ is 11.3 × 10⁻¹⁶ Ω m² along b, 16.6 at 4° from c and 27.1 at 4° from the normal to the bc plane, with a harmonic mean of 16.1."]}, "run_times": {"this_property": ["r²SCAN single point with band energies, 5 runs (11 atoms, 243 k-points): from 13 s (bands at 112 k-points) to 54 s (bands at 783 k-points) on 16 vCPUs, summing to 2.2 min.", "BoltzTraP2, band interpolation and Boltzmann transport, 3 runs (11 atoms, 6 bands): from 5 s (112 irreducible k-points) to 9 s (783 irreducible k-points) on 4 vCPUs (AMD EPYC), summing to 19 s.", "Together these used 37 vCPU-minutes."]}}